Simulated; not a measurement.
{"formula": "Pd5Cu2Ag5", "space_group": "C2/m", "property": "orbital make-up of the electronic states", "method": {"name": "r²SCAN, with Löwdin's projections of the states", "program": "our DFT code", "known_error": "In our tests on 61 crystals, our DFT code and VASP agreed within 0.05 eV on a centre and 1 point on a share nine times in ten, but another choice of orbitals often changes a share by 10 to 60% of itself, and typically moves a centre by 0.1 eV, or by 0.3 for an early metal's d and 0.7 for a metal's p."}, "notes": ["Our DFT code projects the states on free atoms' orbitals, made orthogonal by Löwdin's method, and our own script averages over energy, so counts and shares are approximate.", "A shell's centre is the mean energy of the middle 80% of its filled states, over all its element's atoms, and its marks are the means around their 10% and 90% points. Its count includes its share of the bonds, so a formally empty shell has one too.", "Energies are from the Fermi level, and states are counted down to −12 eV. A shell may have gaps between its marks, so its centre is a mean and needn't be a level. Weight in a distant band can pull a mark far out, and the centre too.", "Densities of states are of both spins, and are converged to about 5%, except beside narrow peaks and in dips. Those at the Fermi level are averaged over about 0.1 eV, so beside a steep edge they take in its tail."], "caution": "Some of these results are doubtful; see the notes after them.", "values": {"filled_shells": {"Pd 4d": {"electrons_per_atom": 9.5, "centre_eV": -2.17, "lower_mark_eV": -4.5, "upper_mark_eV": -0.7}, "Cu 3d": {"electrons_per_atom": 9.8, "centre_eV": -2.06, "lower_mark_eV": -3.5, "upper_mark_eV": -1.0}, "Ag 4d": {"electrons_per_atom": 9.8, "centre_eV": -4.49, "lower_mark_eV": -5.7, "upper_mark_eV": -2.4}}, "states_at_the_fermi_level_per_eV_per_atom": 0.32, "mean_states_per_eV_per_atom_in_ranges_from_the_fermi_level": {"−1.5 to 0 eV": 1.42, "−0.3 to 0 eV": 0.41, "0 to 0.3 eV": 0.29, "0 to 1.5 eV": 0.26}, "shares_at_the_fermi_level_percent": {"Pd 4d": 44, "Ag 4d": 7, "Cu 3d": 6, "the rest": 42}, "states_at_the_fermi_level_per_eV_per_atom_of_its_element": {"Pd 4d": 0.34, "Cu 3d": 0.13, "Ag 4d": 0.052}}, "structure": {"cell": {"a": 11.91, "b": 3.887, "c": 8.93, "beta": 117.14}, "sites": [["Pd", "2a", 0, 0, 0], ["Pd", "4i", 0.0772, 0, 0.7491], ["Pd", "4i", 0.1681, 0, 0.497], ["Cu", "4i", 0.4172, 0, 0.7444], ["Ag", "2d", 0, 0.5, 0.5], ["Ag", "4i", 0.2471, 0, 0.2517], ["Ag", "4i", 0.3375, 0, 0.0008]], "relaxed_in": "r²SCAN", "starting_structure": "a calculated one from the Alexandria database"}, "ground_state": {"method": "r²SCAN", "program": "our DFT code", "energy_above_hull_meV_per_atom": 43, "magnetic_order": "none"}, "notes_on_the_results": {"notes": ["Within 1.5 eV of the Fermi level the density of states, per eV and atom and averaged over about 0.1 eV, is highest (2.08) at −1.00 eV. Within 1.5 eV of the Fermi level it is lowest (0.25) at +0.90 eV.", "The rest of the states lies in shells that aren't named, such as most elements' outer s, or in no orbital, as between the atoms. At the Fermi level it is so large that the named shells are a poor description. Most metals' empty p shells aren't projected on, so their neighbours' counts and shares take in part of that weight."]}, "run_times": {"this_property": ["Our DFT code, r²SCAN single point with density of states (12 atoms, 10×10×10 k-mesh, 19×19×19 k-mesh for the density of states): 5.3 min on 16 vCPUs (Intel Xeon)."]}}